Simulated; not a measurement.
{"formula": "CsHf2(PO4)3", "space_group": "R-3c", "property": "phonon spectrum", "method": {"name": "harmonic phonons by finite displacements in r²SCAN", "program": "The DFT code for the forces and phonopy 4.13 for the interpolation, with our own scripts for the force constants and sums", "known_error": "In our tests of r²SCAN on insulators without moments, the highest optical frequency at Γ, without any longitudinal shift, was typically 1.3% from the measured one (91 crystals) and the entropy at 298 K 1.2% (62), with nine in ten within about 6 and 4%, but one soft polar mode was 30% too low."}, "notes": ["The force constants are from frozen waves at 4 distinct wavevectors, on a superlattice that is at least 17 Å across.", "The LO–TO splitting is from Born charges and ε∞ found by perturbation theory with r²SCAN.", "The sums over the modes are given whether or not the crystal survives to each temperature, and leave out anharmonicity and thermal expansion.", "An instability between the calculated wavevectors could be missed, as could a weak one to a uniform strain.", "The Debye temperature is that of a Debye spectrum with the same mean frequency, and can lie far from the usual one, which rests on the sound waves.", "The dispersion's lines are in the reciprocal axes of the conventional cell, and run from Γ up to the wave that doubles the primitive cell. A point with * is interpolated, which is least sure for the lowest branches, and can make a real mode imaginary. At ζ = 0 the longitudinal modes have their shift for that direction. Only the lowest and the highest modes are listed, and … stands for the rest.", "Wavevectors q are in the reciprocal axes of the conventional cell.", "The values leave out spin–orbit coupling.", "The remaining notes are on the crystal's structure and ground state.", "The gap in r²SCAN is typically 20 to 30% too narrow, by our tests."], "values": {"has_imaginary_modes": false, "highest_frequency_cm-1": 1227, "optical_frequencies_at_gamma_cm-1": [47, 47, 55, 55, 65, 98, 105, 105, 107, 110, 110, 111, 122, 122, 130, 130, 141, 147, 149, 149, 158, 159, 159, 167, 173, 173, 182, 193, 199, 199, 205, 207, 207, 217, 217, 226, 228, 230, 230, 271, 292, 292, 292, 293, 293, 304, 304, 306, 307, 307, 371, 381, 381, 395, 395, 422, 423, 424, 424, 438, 438, 447, 453, 551, 551, 553, 553, 556, 556, 556, 569, 572, 575, 576, 576, 628, 630, 630, 630, 630, 641, 1004, 1004, 1014, 1014, 1015, 1016, 1016, 1021, 1021, 1028, 1031, 1034, 1034, 1046, 1046, 1050, 1053, 1053, 1055, 1055, 1081, 1186, 1197, 1227], "frequencies_at_zone_boundary_cm-1": {"q = (0, 1/2, 1)": [39, 42, 44, 47, 55, 63, 65, 83, 83, 87, 91, 92, 94, 108, 115, 117, 123, 131, 136, 136, 140, 146, 151, 153, 163, 163, 170, 178, 184, 191, 191, 192, 196, 203, 204, 211, 218, 218, 220, 229, 231, 233, 279, 287, 288, 290, 298, 300, 302, 308, 323, 327, 334, 343, 386, 387, 389, 393, 415, 416, 434, 435, 437, 441, 446, 450, 550, 553, 554, 555, 558, 562, 564, 569, 569, 573, 573, 575, 627, 628, 630, 633, 640, 644, 1004, 1008, 1011, 1014, 1016, 1017, 1018, 1019, 1022, 1026, 1034, 1042, 1042, 1044, 1050, 1053, 1056, 1060, 1062, 1065, 1175, 1199, 1204, 1204], "q = (1/2, 0, 1/2)": [40, 40, 47, 47, 63, 63, 81, 81, 85, 85, 105, 105, 115, 115, 123, 123, 131, 131, 136, 136, 143, 143, 146, 146, 155, 155, 172, 172, 173, 173, 192, 192, 195, 195, 206, 206, 218, 218, 223, 223, 236, 236, 285, 285, 288, 288, 304, 304, 308, 308, 325, 325, 342, 342, 385, 385, 395, 395, 415, 415, 432, 432, 440, 440, 448, 448, 551, 551, 556, 556, 557, 557, 565, 565, 572, 572, 577, 577, 628, 628, 630, 630, 642, 642, 1007, 1007, 1012, 1012, 1014, 1014, 1018, 1018, 1028, 1028, 1038, 1038, 1042, 1042, 1054, 1054, 1057, 1057, 1065, 1065, 1186, 1186, 1206, 1206], "q = (0, 0, 3/2)": [43, 43, 43, 43, 71, 71, 86, 86, 86, 86, 109, 109, 120, 120, 120, 120, 131, 131, 134, 134, 134, 134, 143, 143, 164, 164, 164, 164, 175, 175, 185, 185, 207, 207, 207, 207, 220, 220, 220, 220, 241, 241, 285, 285, 290, 290, 290, 290, 307, 307, 307, 307, 386, 386, 388, 388, 388, 388, 424, 424, 432, 432, 432, 432, 450, 450, 553, 553, 553, 553, 566, 566, 566, 566, 566, 566, 571, 571, 630, 630, 630, 630, 637, 637, 1008, 1008, 1008, 1008, 1016, 1016, 1018, 1018, 1018, 1018, 1042, 1042, 1042, 1042, 1054, 1054, 1054, 1054, 1067, 1067, 1194, 1194, 1209, 1209]}, "dispersion_cm-1": {"(ζ, 0, 0)": {"ζ = 0": [0, 0, 0, 47, 47, 55, 57, 65, 98, 105, 105, 107, 110, 110, 111, 122, 122, 130, 130, 141, 147, 149, "…", 1081, 1169, 1186, 1197, 1227], "ζ = 3/4*": [40, 42, 45, 45, 55, 73, 76, 81, 87, 90, 102, 105, 107, 113, 118, "…", 1072, 1179, 1198, 1206, 1208], "ζ = 3/2": [39, 42, 44, 47, 55, 63, 65, 83, 83, 87, 91, 92, 94, 108, 115, "…", 1065, 1175, 1199, 1204, 1204]}, "(ζ, ζ, 0)": {"ζ = 0": [0, 0, 0, 47, 47, 55, 57, 65, 98, 105, 105, 107, 110, 110, 111, 122, 122, 130, 130, 141, 147, 149, "…", 1081, 1169, 1186, 1197, 1227], "ζ = 1/3*": [40, 40, 41, 44, 51, 60, 73, 78, 86, 88, 93, 94, 112, 114, 118, "…", 1065, 1182, 1191, 1200, 1208], "ζ = 1/2": [39, 42, 44, 47, 55, 63, 65, 83, 83, 87, 91, 92, 94, 108, 115, "…", 1065, 1175, 1199, 1204, 1204]}, "(0, 0, ζ)": {"ζ = 0": [0, 0, 0, 47, 47, 55, 55, 65, 98, 105, 105, 107, 110, 110, 111, 122, 122, 130, 130, 141, 147, 149, 149, 159, 159, "…", 1081, 1161, 1197, 1210, 1227], "ζ = 3/4*": [37, 37, 45, 45, 57, 57, 65, 67, 91, 102, 102, 102, 114, 114, 116, 124, 124, 132, 132, 140, 140, 140, 144, "…", 1077, 1171, 1199, 1210, 1220], "ζ = 3/2": [43, 43, 43, 43, 71, 71, 86, 86, 86, 86, 109, 109, 120, 120, 120, 120, 131, 131, 134, 134, 134, 134, 143, 143, 164, 164, 164, 164, 175, 175, 185, 185, 207, 207, 207, 207, 220, 220, 220, 220, 241, 241, 285, 285, "…", 1042, 1042, 1042, 1042, 1054, 1054, 1054, 1054, 1067, 1067, 1194, 1194, 1209, 1209]}}, "density_of_states": {"bin_width_cm-1": 100, "percent_of_modes": [11, 20, 13, 10, 7, 11, 6, 0, 0, 0, 19, 2, 2]}, "mean_frequency_cm-1": 469, "mean_frequency_by_element_cm-1": {"Cs": 69, "Hf": 165, "P": 660, "O": 506}, "debye_temperature_of_the_mean_frequency_K": 900, "widest_gap_cm-1": 360, "branch_groups": [{"branches": 42, "range_cm-1": [0, 253], "kinetic_energy_percent": {"O": 52, "Hf": 25, "Cs": 14}}, {"branches": 16, "range_cm-1": [271, 399], "kinetic_energy_percent": {"O": 85}}, {"branches": 8, "range_cm-1": [413, 453], "kinetic_energy_percent": {"O": 98}}, {"branches": 12, "range_cm-1": [548, 578], "kinetic_energy_percent": {"O": 61, "P": 38}}, {"branches": 6, "range_cm-1": [626, 644], "kinetic_energy_percent": {"O": 68, "P": 30}}, {"branches": 20, "range_cm-1": [1004, 1081], "kinetic_energy_percent": {"O": 73, "P": 27}}, {"branches": 4, "range_cm-1": [1161, 1227], "kinetic_energy_percent": {"O": 66, "P": 34}}], "zero_point_energy_meV_per_atom": 87.3, "vibrational_free_energy_meV_per_atom": {"50 K": 87, "100 K": 85, "200 K": 75, "298 K": 59, "600 K": -24, "1000 K": -185}, "vibrational_entropy_J_per_K_mol_atoms": {"50 K": 2.0, "100 K": 5.8, "200 K": 13.1, "298 K": 19.1, "600 K": 32.6, "1000 K": 44.2}, "isochoric_heat_capacity_J_per_K_mol_atoms": {"50 K": 3.5, "100 K": 7.8, "200 K": 13.3, "298 K": 16.7, "600 K": 21.6, "1000 K": 23.6}, "isochoric_specific_heat_at_298_K_J_per_g_K": 0.388, "mean_on_site_force_constant_N_per_m": {"Cs": 49, "Hf": 409, "P": 1019, "O": 353}, "rms_displacement_along_one_axis_at_298_K_Å": {"Cs": 0.14, "Hf": 0.062, "P": 0.067, "O": 0.102}, "rms_displacement_along_one_axis_at_0_K_Å": {"Cs": 0.048, "Hf": 0.028, "P": 0.038, "O": 0.06}, "rms_displacement_by_axis_at_298_K_Å": {"Cs": {"c": 0.078, "perpendicular to c": 0.163}, "Hf": {"c": 0.057, "perpendicular to c": 0.065}, "P": {"c": 0.063, "perpendicular to c": 0.069}, "O": {"c": 0.095, "perpendicular to c": 0.106}}}, "structure": {"cell": {"a": 8.573, "c": 24.964}, "sites": [["Cs", "6b", 0, 0, 0], ["Hf", "12c", 0, 0, 0.1532], ["P", "18e", 0.2823, 0, 0.25], ["O", "36f", 0.0261, 0.2044, 0.8963], ["O", "36f", 0.0682, 0.2177, 0.203]], "relaxed_in": "r²SCAN", "starting_structure": "a calculated one from the Materials Cloud three-dimensional crystals database, as copied in the data set Massive Atomic Diversity"}, "ground_state": {"method": "r²SCAN", "program": "dft", "energy_above_hull_meV_per_atom": 0, "magnetic_order": "none"}, "notes_on_the_results": {"notes": ["The optical frequencies at Γ are without the shift of the longitudinal modes, which takes none above the highest.", "The zone's boundary is listed only where a wave doubles the cell. The softest mode there has 78% of its kinetic energy on Cs, and moves the atoms mostly perpendicular to c. Cs moves furthest."]}, "run_times": {"this_property": ["r²SCAN single point (36 atoms, 32 k-points): 21 s on 4 vCPUs (AMD EPYC).", "r²SCAN single point, 85 runs: from 16 s (36 atoms, 32 k-points) to 56 s (72 atoms, 16 k-points) on 16 vCPUs, summing to 44 min.", "r²SCAN DFPT permittivity and Born charges with their ground state (36 atoms, 25 k-points, further k-points of its own for the field's response): 21 s on 16 vCPUs (AMD EPYC).", "phonopy, phonon spectrum and thermal properties from given force constants (36 atoms): 24 s on 4 vCPUs (Intel Xeon).", "phonopy, phonon density of states from given force constants (36 atoms): 8 s on 4 vCPUs (Intel Xeon).", "phonopy, phonon dispersion from given force constants (36 atoms): 2 s on 4 vCPUs (Intel Xeon).", "Together these used 12 vCPU-hours."]}}